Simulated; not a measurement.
{"formula": "YAlO3", "space_group": "Pnma", "property": "relaxed structure and ground state", "method": {"name": "PBE", "program": "dft", "in_general": "The crystal is relaxed with density functional theory in a plane-wave PAW code, using PBE, a GGA functional, with spin. DFT starts from a learned potential's guess (PET-MAD or PET-OMat) where that lies near the starting structure, and from the starting structure too where the guess goes far. A few collinear magnetic orders are tried wherever a moment survives, and the relaxation keeps the starting symmetry unless such an order lowers it. All this is at 0 K, for perfectly ordered crystals, without zero-point energy, spin–orbit coupling, a Hubbard U or long-range dispersion forces."}, "values": {"volume_Å3_per_atom": 10.44, "density_g_per_cm3": 5.21, "formation_energy_eV_per_atom": -3.299, "band_gap_eV": 5.65, "least_direct_gap_eV": 5.69, "magnetic_order": "none"}, "structure": {"cell": {"a": 5.385, "b": 7.44, "c": 5.213}, "sites": [["Y", "4c", 0.0558, 0.25, 0.4866], ["Al", "4a", 0, 0, 0], ["O", "4c", 0.4758, 0.25, 0.5881], ["O", "8d", 0.2049, 0.5464, 0.7049]], "relaxed_in": "PBE", "starting_structure": "a calculated one from the Materials Project", "before_relaxation": {"space_group": "Pnma", "cell": {"a": 5.317, "b": 7.372, "c": 5.176}, "sites": [["Y", "4c", 0.0523, 0.25, 0.4881], ["Al", "4a", 0, 0, 0], ["O", "4c", 0.4787, 0.25, 0.5832], ["O", "8d", 0.2066, 0.5439, 0.7063]]}}, "notes_on_the_results": {"notes": ["Relaxed YAlO₃: space group Pnma, 20 atoms in the primitive cell, 10.44 Å³ per atom, 5.21 g/cm³", "Neighbours: Y has 8 O at 2.26 to 2.61 Å [1 more O at 3.03 Å]. Al has 6 O (4 at 1.92 and 2 at 1.95 Å) [AlO₆ octahedron]. O1 has 2 Al at 1.92 Å (151° apart) and 2 Y at 2.26 and 2.32 Å. O2 has 2 Al at 1.92 and 1.95 Å (151° apart) and 3 Y (1 at 2.29, 1 at 2.47 and 1 at 2.61 Å). The shortest Y–Al distance is 3.03 Å, Y–Y 3.65 Å and Al–Al 3.72 Å.", "Formation energy: −3.299 eV per atom, from hcp Y (space group P6_3/mmc), fcc Al (space group Fm-3m) and O₂ molecules.", "Magnetism: no moments survive from a start with parallel spins.", "Band gap (PBE): 5.65 eV, indirect, from Γ to a point near k = (0, 0, 0.2). At their nearest, the two edges' k-points lie 0.24 Å⁻¹ apart. The least direct gap is 5.69 eV, at Γ. Here k is in the reciprocal axes of the conventional cell."]}, "run_times": {"this_calculation": ["PBE single point, 2 runs (20 atoms): 10 s (54 k-points, spin-polarised) and 12 s (200 k-points) on 4 vCPUs (Intel Xeon).", "PBE relaxation (20 atoms, 54 k-points, 5 steps): 10 s on 4 vCPUs (Intel Xeon).", "PBE single point with band energies, 2 runs (20 atoms, 54 k-points): 7 s (bands at 11 k-points) and 8 s (bands at 73 k-points) on 4 vCPUs.", "Together these used 3.1 vCPU-minutes."]}}